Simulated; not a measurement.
{"material": "amorphous Zn₆₂In₂₀Ga₁₃Sn₅ oxide", "nominal_atomic_percent": {"Ga": 5.87, "In": 9.03, "O": 54.85, "Sn": 2.26, "Zn": 27.99}, "how_its_cells_were_made": "The learned potential PET-MAD-S 1.6 cooled 6 melts of about 101 atoms (starting temperature 2700 to 3400 K) at 60 to 75 K/ps, with its pressure corrected to DFT's, to 45% of their starting temperature, and then to 300 K in a few ps. VASP, in r²SCAN+rVV10 without spin, then relaxed each glass's atoms and volume at 0 K. Springs kept the hot anions from pairing. So fast a quench leaves more disorder than a real glass has, and the composition may really crystallise or unmix.", "cells": 6, "density": {"method": "The volume that VASP's r²SCAN+rVV10 gave after the learned potential's quench.", "known_error": "It was 4% from the measured density (root mean square) in 45 oxide glasses and dense films.", "g_per_cm3": 5.93}, "thermal_conductivity": {"method": "Calculated by the harmonic theory of Allen and Feldman, in r²SCAN+rVV10 without spin, by our plane-wave PAW DFT code. That relaxed each cell's atoms again at its volume, to 0.003 eV/Å, and found its force constants by perturbation theory, at 500 eV and Γ. They were interpolated to 4×4×4 wavevectors, with the long-ranged forces of the Born charges. A mode's diffusivity sums its couplings to the others by the heat flux, and we gave that sum's delta function a Gaussian's standard deviation of 0.91 to 1 meV, which is four spacings of the lower half of the modes. The modes have Bose–Einstein statistics, and the structure is frozen at every temperature. Anharmonicity, the long free paths of sound waves, any electrons' heat and a film's interfaces are left out.", "known_error": "It usually reads low, and it failed its check on films. For about 55 bulk oxide glasses at room temperature, it gave a median 0.8 of the measured value, and 0.65 to 1.1 for eight in ten. About a quarter of those were measured as diffusivities, which we multiplied by our own heat capacities. For 19 oxide and nitride films the median was 0.8 too, but that range was 0.5 to 1.6, and it predicted the changes between one laboratory's films no better than assuming none. In–Zn and In–Ga–Zn oxides read 0.45 to 0.75, and no oxide of Hf or Zr could be checked. Other temperatures are nearly unchecked, and the cold values can be much lower still, as Si₃N₄'s was at 100 K.", "numerical_tests": "In tests on three to fourteen oxide cells each, other k-points, a higher cutoff or HSE06 moved the value at 300 K by under 2%. Twice the atoms moved Al₂O₃'s by 2%, and SiO₂'s by −1 ± 8%. VASP's force constants, with our own sum, agreed within 3% in two cells.", "at_300_k_w_per_m_k": 0.78, "its_standard_error_over_the_cells": 0.01, "by_cell_at_300_k_w_per_m_k": {"1": 0.746, "2": 0.785, "3": 0.78, "4": 0.818, "5": 0.787, "6": 0.766}, "thermal_diffusivity_at_300_k_mm2_per_s": 0.294, "by_temperature_w_per_m_k": {"100 K": 0.462, "150 K": 0.593, "200 K": 0.681, "250 K": 0.74, "300 K": 0.78, "400 K": 0.829, "500 K": 0.855, "600 K": 0.87}}, "minimum_thermal_conductivity": {"method": "Cahill and Pohl's formula, for comparison, with the speeds of sound from Voigt's averages of VASP's r²SCAN+rVV10 elastic constants. For those a learned potential proposed how the ions follow a strain.", "known_error": "For about 75 oxides and nitrides, the value at 300 K was a median 1.0 times the measured one, and 0.7 to 1.6 for eight in ten. Such cells' Young's moduli average about a fifth under the measured ones, so the speeds are probably a tenth low.", "longitudinal_and_transverse_speeds_km_per_s": [5.08, 2.55], "at_300_k_w_per_m_k": 0.94, "at_high_temperature_w_per_m_k": 1.1}, "thermodynamics": {"method": "Our harmonic sums over the same r²SCAN+rVV10 modes of our DFT code, at constant volume.", "known_error": "They weren't checked against measurements. They leave out anharmonicity, expansion, the glass transition and the configurational entropy.", "heat_capacity_j_per_g_k": {"100 K": 0.208, "150 K": 0.297, "200 K": 0.364, "250 K": 0.413, "300 K": 0.447, "400 K": 0.49, "500 K": 0.514, "600 K": 0.528}, "vibrational_entropy_at_300_k_j_per_k_and_mole_of_atoms": 22.6, "zero_point_energy_mev_per_atom": 60.4}, "vibrations": {"method": "Our sums over the same harmonic r²SCAN+rVV10 modes and Allen–Feldman diffusivities of our DFT code, with the cells pooled. A participation ratio is 1 where all atoms share a mode's energy equally.", "known_error": "They weren't checked against measurements. In four cells of various glasses, VASP's wavenumbers agreed within about 5 cm⁻¹ (root mean square). So small a cell describes the lowest band poorly, and overstates a localised mode's participation ratio.", "columns": ["per cent of the modes", "their mean diffusivity in mm²/s", "per cent of the conductivity at 300 K", "their mean participation ratio at Γ", "per cent of the infrared intensity at Γ, by the Born charges of every cell"], "by_wavenumber_per_cm": {"0 to 50": [2.0, 0.794, 6.7, 0.18, 0.4], "50 to 100": [10.3, 0.436, 18.9, 0.3, 1.2], "100 to 150": [13.5, 0.384, 21.5, 0.34, 2.1], "150 to 200": [9.8, 0.358, 14.3, 0.37, 2.9], "200 to 250": [8.4, 0.287, 9.4, 0.37, 4.6], "250 to 300": [7.2, 0.181, 4.9, 0.34, 6.2], "300 to 350": [6.2, 0.158, 3.4, 0.25, 11.8], "350 to 400": [5.9, 0.19, 3.7, 0.24, 18.3], "400 to 450": [6.3, 0.214, 4.1, 0.24, 17.6], "450 to 500": [6.5, 0.22, 4.1, 0.24, 12.5], "500 to 550": [6.4, 0.219, 3.6, 0.24, 7.7], "550 to 600": [6.5, 0.187, 2.9, 0.21, 6.3], "600 to 650": [5.4, 0.148, 1.7, 0.16, 4.1], "650 to 700": [3.6, 0.09, 0.6, 0.09, 2.9], "700 to 750": [1.6, 0.043, 0.1, 0.04, 1.1], "750 to 800": [0.4, 0.01, 0.0, 0.02, 0.3], "800 to 850": [0.1, 0.004, 0.0, 0.02, 0.1]}}, "dielectric_response": {"method": "Perturbation theory in r²SCAN+rVV10 by our DFT code, on a shifted 2×2×2 mesh, with the ions' part from the harmonic modes at Γ. One soft mode can dominate that part in a cell, so these are medians over every cell.", "known_error": "These weren't themselves checked against measurements. In 356 oxide cells both constants were a median 2% above those of a method in VASP, whose static constant erred by about 25% against measured oxides. That one was 1.6 to 1.8 times too high for five of nine films with much La or Zr, and only 0.4 to 0.6 of the four highest measured constants, those of Nb₂O₅, SrTa₂O₆, LaLuO₃ and a bismuth borate.", "electronic_dielectric_constant": 4.25, "static_dielectric_constant": 14.6, "mean_born_charges_e": {"Ga": 2.9, "In": 3.17, "O": -2.07, "Sn": 3.97, "Zn": 2.12}}, "run_times": ["r²SCAN+rVV10 relaxation, perturbation theory with a field and Allen–Feldman sums in our DFT code, 6 runs (95 to 104 atoms): 430 to 756 s each on 16 vCPUs (AMD EPYC)."]}